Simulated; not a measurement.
{"formula": "Ba2Y2O5", "space_group": "C2/m", "property": "point defect", "of": {"defect": "Ba on Y's site"}, "method": {"name": "HSE06 supercell at one k-point, with the atoms held where r²SCAN left them after a search in PBEsol, and corrected for its size", "program": "VASP 6.6.1, with our DFT code for the band gap and the permittivities, and pydefect 0.10.1 for the correction", "known_error": "This sort of defect wasn't checked systematically, but donors' levels deeper than 0.1 eV were 0.3 eV from measured ones on average, and anion vacancies' 0.5 eV; it binds localised holes less deeply than our study in r²SCAN, by up to 2 eV in the widest gaps."}, "notes": ["Charges from +1 to −1 were calculated, in a supercell of 72 atoms whose images lie 11.1 Å apart. There, at one mean-value k-point, away from Γ, VASP relaxed ten defect structures with PBEsol, and then, with r²SCAN, the best at each charge that the defect held. A relaxation stops, often at its first step in the second functional, once it is predicted to gain under 4 meV more in the first or 8 meV in the second, and that gain is counted. One that runs out of steps may have up to 50 meV left. The size correction (after Kumagai and Oba) uses a static permittivity of 13.9 to 19.9 by axis.", "Only the nearest neighbours are listed, so longer bonds may be left out.", "The remaining notes are on the crystal's structure and ground state.", "The gap in r²SCAN is typically 20 to 30% too narrow, by our tests."], "caution": "Some of these results are doubtful; see the notes after them.", "structure": {"cell": {"a": 12.346, "b": 4.299, "c": 7.082, "beta": 123.71}, "sites": [["Ba", "4i", 0.3702, 0, 0.0214], ["Y", "4i", 0.1125, 0, 0.4132], ["O", "2a", 0, 0, 0], ["O", "4i", 0.1133, 0, 0.7265], ["O", "4i", 0.3442, 0, 0.6188]], "relaxed_in": "r²SCAN", "starting_structure": "a calculated one from the Alexandria database"}, "values": {"host_band_gap_eV": 4.35, "stable_charges": [0, -1], "further_charges_may_be_stable": true, "transition_levels": [{"charges": "0/-1", "above_valence_band_eV": 1.04, "below_conduction_band_eV": 3.31}]}, "ground_state": {"method": "r²SCAN", "program": "our DFT code", "energy_above_hull_meV_per_atom": 56, "magnetic_order": "none"}, "notes_on_the_results": {"notes": ["VASP then ran HSE06 on two of the defect's structures and on the perfect cell, with the atoms held. Those are the states that were stable in r²SCAN or might become so, and the hybrid hasn't tested any other charge. The valence-band top is the perfect cell's highest level, moved by r²SCAN's step from its k-point to the true top, and the gap of 4.3 eV is HSE06's by our DFT code.", "As the Fermi level rises through the gap, the defect's charge goes from 0 to −1. (0/−1) lies 1.04 eV above the valence-band top and 3.31 eV below the conduction-band bottom. No positive state was found to be stable in the gap (but no starting structure put a second hole into the first one's distortion).", "Counting from the valence-band top, the study from r²SCAN's energies, in the same gap, has (0/−1) at 1.32 eV. That study's energy at a charge of 0 isn't plain r²SCAN's, whose self-interaction tends to spread a carrier. The trapped hole's energy is taken from its orbital, as calculated in the same structure without that carrier.", "At a charge of −1, it has 6 O at 2.50 to 2.69 Å, where Y had 6 O at 2.21 to 2.45 Å. At a charge of 0, with one unpaired electron and 85% of the atoms' spin on two O, it has 6 O at 2.51 to 2.74 Å, where Y had 6 O at 2.21 to 2.45 Å.", "With self-interaction taken out, the study in r²SCAN traps a hole 1.32 eV from the valence-band top, at a charge of 0. Methods can differ by half an eV or more on such a carrier, even on one structure.", "HSE06 often makes so wide a gap too narrow, by a few tenths of an eV or, in the widest, by over 2 eV, so levels may lie further from one edge or both than is given, and one just inside the true gap may be missed.", "The remaining notes are on the crystal's structure and ground state.", "Another structure of this formula, one built by analogy in space group Pbam, lies 5 meV per atom below the crystal."]}, "run_times": {"this_property": ["Our DFT code, r²SCAN single point (9 atoms, 72 k-points): 7 s on 4 vCPUs (Intel Xeon Platinum 8488C).", "Our DFT code, HSE06 single point with band energies (9 atoms, 36 k-points, bands at 3 k-points): 29 s on 16 vCPUs (AMD EPYC).", "Our DFT code, r²SCAN single point with band energies (9 atoms, 135 k-points, bands at 4 k-points): 6 s on 4 vCPUs (AMD EPYC 9R45).", "Our DFT code, r²SCAN DFPT Γ-point phonons, permittivity and Born charges with their ground state (9 atoms, 72 k-points, further k-points of its own for the field's response): 19 s on 16 vCPUs (AMD EPYC).", "pydefect, finite-size charge corrections, 16 runs: 2 to 3 s each on 4 vCPUs, summing to 35 s.", "Its runs, timed or not, include those on the perfect crystal, and the semilocal search for the defect's structures."]}}